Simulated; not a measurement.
{"material": "amorphous SiO₂/largely crystalline HfO₂ with an oxide layer of 75% Sn and 25% Al", "family": "dipole layers between amorphous silica and largely crystalline hafnia", "design": {"dopant": "Sn", "codopant": "Al", "share": 25}, "added_cations_1e14_per_cm2": {"Al": 1.81, "Sn": 5.44}, "method": "Learned potentials made this structure. NEP89 quenched the two films, and PET-MAD relaxed them, and then, with every mass set to 25 u, melted the middle of the stack at 5000 K, held it at 3200 K for 4.5 ps, cooled it to 1400 K in 9 ps and then to 100 K, and relaxed it. r²SCAN at 500 eV (PAW, Γ point, dipole correction) then relaxed it for up to 12 steps, towards 0.12 eV/Å. Atoms tagged 0 stayed where the potentials put them, and those tagged 2 moved as one body. The undoped stacks' and crystalline oxides' values were calculated beforehand in the DFT code, with the same PAW files. A threshold shift is the vacuum step of a blank, which is the same stack with a layer of HfO₂, less this stack's.", "check_against_measurements": "This method missed its check: for six elements, differences between mean shifts were 0.32 V off, where 0.25 was allowed and predicting no change gives 0.44. That supports a large change's direction, and not its size. The other quantities are unchecked. Measured with Al alone, in other stacks: +40 mV for each 10¹⁴/cm² (Suarez-Segovia et al., IEEE Electron Device Letters), and +0.12 V for 0.56 nm of its oxide (Zheng et al., IEEE Transactions on Electron Devices, 2022). No measured shift was compared for Sn.", "limits": "There is no silicon channel, gate metal or fixed charge, and the layer was put at the interface by hand. The potentials have no explicit long-range electrostatics. PET-MAD's energies favour large dipoles more than r²SCAN's do, so it probably exaggerates differences between layers. The slab's free faces can set its gap. The melt's height is fixed by an assumed volume for each oxide, which the added thickness mostly repeats.", "note": "This is one small glass. Its step scatters from glass to glass by 0.6 to 1.2 V, depending on the layer, so only the mean of many is a prediction. A state's shares are as the DFT code divides it among the atoms, and another division would give other shares.", "zero_of_the_shifts": "The blank only adds HfO₂ to HfO₂, which should shift nothing, yet its vacuum step lies 0.26 ± 0.05 V from that of the stack with no layer, for an unknown cause. So the zero of these shifts is unsure by about that much, and those from the blank were mostly more negative than the measured ones.", "threshold_shift_of_all_cells_V": {"mean": 0.015, "standard_error": 0.067, "cells": 117, "mean_from_the_stack_with_no_layer": 0.282}, "r2SCAN": {"vacuum_step_hafnia_less_silica_eV": -0.912, "slab_gap_eV": 3.034, "highest_filled_state_shares": {"O": 0.96, "Si": 0.0, "Hf": 0.04, "Sn": 0.0, "Al": 0.0}, "lowest_empty_state_shares": {"O": 0.59, "Si": 0.01, "Hf": 0.1, "Sn": 0.29, "Al": 0.02}, "threshold_shift_V": -0.637, "largest_force_left_eV_per_angstrom": 0.115, "dopants": {"Al": {"effective_coordination_number": 3.83, "oxygen_bond_angstrom": 1.788, "share_of_its_oxygens_on_Si": 0.33, "share_of_its_oxygens_on_Hf": 0.33}, "Sn": {"effective_coordination_number": 4.66, "oxygen_bond_angstrom": 1.998, "share_of_its_oxygens_on_Si": 0.25, "share_of_its_oxygens_on_Hf": 0.68}}, "Si_O_Si_bridges": 44, "oxygens_on_one_Si": 8, "O_O_bonds": 0}, "structure_from_the_learned_potentials": {"cell_angstrom": [10.5, 10.5, 29.0], "elements": "O O Si O O O O O O O Si O O O Si Si O O Si Si O O Si Si O O Si O Si Si O Si Si Si Si Si O Si Si O Si O Si O O O O O Si O O O O O O Si O O O O O O O Si O O Si O O O O O Hf O O Hf O O O O O Hf Hf Hf O Hf O O O O Hf O O O Hf O O Hf Hf O O O O O O O Hf O O O Hf Hf Hf O O O O O O O O Hf O O O Hf Hf Hf O Hf O Hf O O Hf O O O O Hf Hf Hf O O O O O O Sn Sn O O O O Sn Sn Al Sn Sn O Al O O O O O O", "tags": "01011101001011010000100101111100011100000000010100001111011111011111100021121221221111222221221111221121121221112112212122112112122221121122122111111111111111111111111", "positions_angstrom": [[8.918, 8.432, 8.242], [3.353, 0.848, 11.803], [9.775, 1.052, 7.009], [7.971, 10.056, 10.027], [10.19, 8.36, 10.662], [5.827, 0.732, 11.108], [4.837, 8.443, 7.84], [1.68, 6.568, 10.736], [6.283, 1.078, 8.456], [0.777, 1.049, 6.421], [7.294, 7.288, 12.044], [5.702, 6.305, 5.412], [1.077, 0.07, 10.576], [4.828, 6.571, 9.786], [7.134, 6.383, 6.284], [2.6, 10.208, 10.97], [3.78, 4.45, 5.157], [2.109, 9.531, 5.296], [1.842, 8.138, 6.138], [5.511, 2.351, 7.811], [0.731, 7.491, 13.109], [2.535, 3.349, 7.111], [4.111, 5.93, 5.808], [7.926, 3.828, 10.268], [6.579, 3.515, 7.588], [2.278, 8.824, 11.805], [0.551, 1.33, 9.732], [3.824, 4.971, 11.511], [0.947, 7.78, 11.524], [8.755, 8.618, 9.849], [4.159, 5.885, 7.432], [8.142, 3.76, 7.31], [2.794, 3.078, 8.68], [10.337, 3.499, 11.89], [2.274, 5.073, 10.958], [7.438, 5.814, 14.443], [8.94, 2.442, 6.709], [2.239, 0.499, 5.995], [9.228, 8.556, 6.652], [8.087, 7.658, 5.882], [5.133, 6.892, 8.275], [8.111, 5.044, 6.285], [3.501, 2.99, 5.846], [4.367, 2.756, 8.879], [4.866, 2.257, 6.336], [10.497, 2.412, 10.728], [2.849, 6.98, 5.489], [6.466, 4.563, 10.543], [3.508, 9.333, 8.17], [3.264, 0.193, 7.276], [6.653, 6.576, 7.826], [2.259, 8.384, 7.707], [7.834, 7.434, 10.517], [8.995, 4.297, 11.407], [8.605, 5.133, 15.303], [4.882, 0.965, 12.415], [0.204, 7.961, 6.194], [2.289, 4.346, 9.522], [7.719, 2.228, 10.335], [5.811, 6.614, 12.079], [7.323, 8.743, 12.69], [1.214, 4.364, 11.963], [8.663, 4.085, 8.821], [6.958, 0.848, 9.97], [3.497, 9.738, 9.713], [4.765, 6.345, 16.834], [5.249, 5.574, 10.984], [1.919, 1.811, 9.06], [6.054, 4.859, 14.499], [9.102, 10.183, 6.4], [2.8, 1.732, 5.064], [9.939, 0.973, 8.629], [10.254, 8.002, 23.51], [9.091, 0.923, 17.871], [8.535, 5.335, 20.36], [6.754, 2.754, 23.512], [3.638, 1.638, 19.421], [1.507, 4.047, 23.884], [3.254, 1.279, 22.122], [3.449, 10.193, 17.717], [10.253, 9.253, 21.926], [3.254, 2.753, 23.51], [1.953, 10.453, 16.27], [6.197, 7.822, 17.155], [8.487, 10.406, 20.297], [7.562, 2.246, 17.499], [8.504, 1.608, 23.936], [3.254, 6.53, 22.124], [6.755, 6.529, 22.124], [8.503, 9.297, 23.884], [8.505, 5.416, 22.411], [10.419, 5.889, 18.422], [10.255, 6.531, 22.12], [1.503, 1.606, 23.934], [1.011, 7.5, 17.616], [0.516, 3.853, 16.111], [6.137, 3.163, 18.664], [10.149, 4.235, 19.767], [3.254, 8.003, 23.511], [5.004, 1.607, 23.936], [0.991, 2.642, 19.29], [1.782, 8.337, 15.958], [10.254, 1.28, 22.123], [3.816, 7.03, 14.112], [9.654, 7.609, 16.646], [5.005, 6.857, 23.936], [2.757, 3.307, 19.992], [6.753, 9.252, 21.927], [10.253, 4.004, 21.93], [9.03, 2.538, 20.066], [6.738, 9.68, 19.656], [10.108, 0.996, 19.644], [6.756, 8.002, 23.511], [6.352, 0.623, 18.251], [5.423, 9.208, 16.024], [5.0, 4.047, 23.884], [8.501, 4.049, 23.886], [6.817, 7.153, 15.175], [6.754, 1.28, 22.124], [5.652, 2.295, 16.211], [8.507, 6.856, 23.936], [5.004, 0.166, 22.411], [1.467, 0.122, 20.29], [2.492, 10.206, 14.414], [3.254, 4.003, 21.926], [9.233, 9.662, 16.783], [6.795, 4.708, 19.595], [1.503, 0.167, 22.409], [7.745, 8.863, 18.038], [5.004, 5.417, 22.412], [5.004, 9.297, 23.884], [8.503, 0.168, 22.411], [6.754, 4.002, 21.928], [0.604, 9.586, 17.838], [3.827, 6.32, 18.622], [1.502, 9.297, 23.882], [1.55, 4.999, 20.308], [4.963, 10.269, 20.358], [3.254, 9.251, 21.927], [10.254, 2.753, 23.512], [3.144, 9.736, 19.677], [1.503, 5.417, 22.412], [1.503, 6.856, 23.936], [0.122, 0.66, 15.72], [3.786, 4.25, 15.192], [2.268, 5.952, 17.17], [3.473, 4.155, 18.344], [5.216, 8.045, 18.902], [6.475, 9.294, 14.366], [2.4, 3.963, 16.609], [8.071, 6.23, 13.025], [2.5, 7.816, 19.09], [8.684, 3.916, 18.048], [4.975, 5.437, 20.137], [4.561, 1.469, 17.687], [2.358, 8.29, 14.009], [5.226, 3.188, 14.727], [9.982, 2.462, 15.168], [8.922, 5.721, 17.143], [10.141, 2.749, 13.282], [4.576, 5.877, 15.112], [8.119, 2.443, 15.621], [5.066, 10.229, 13.415], [2.791, 1.947, 16.593], [7.148, 6.066, 18.036], [8.1, 9.934, 15.257], [5.106, 2.344, 13.231]]}, "structure_after_r2SCAN": {"cell_angstrom": [10.5, 10.5, 29.0], "elements": "O O Si O O O O O O O Si O O O Si Si O O Si Si O O Si Si O O Si O Si Si O Si Si Si Si Si O Si Si O Si O Si O O O O O Si O O O O O O Si O O O O O O O Si O O Si O O O O O Hf O O Hf O O O O O Hf Hf Hf O Hf O O O O Hf O O O Hf O O Hf Hf O O O O O O O Hf O O O Hf Hf Hf O O O O O O O O Hf O O O Hf Hf Hf O Hf O Hf O O Hf O O O O Hf Hf Hf O O O O O O Sn Sn O O O O Sn Sn Al Sn Sn O Al O O O O O O", "tags": "01011101001011010000100101111100011100000000010100001111011111011111100021121221221111222221221111221121121221112112212122112112122221121122122111111111111111111111111", "positions_angstrom": [[8.918, 8.432, 8.242], [3.294, 0.828, 11.783], [9.775, 1.052, 7.009], [7.936, 10.048, 10.032], [10.16, 8.356, 10.639], [5.792, 0.737, 11.105], [4.837, 8.443, 7.84], [1.628, 6.535, 10.745], [6.283, 1.078, 8.456], [0.777, 1.049, 6.421], [7.242, 7.267, 12.065], [5.702, 6.305, 5.412], [1.054, 0.037, 10.544], [4.813, 6.567, 9.78], [7.134, 6.383, 6.284], [2.561, 10.167, 10.967], [3.78, 4.45, 5.157], [2.109, 9.531, 5.296], [1.842, 8.138, 6.138], [5.511, 2.351, 7.811], [0.619, 7.477, 13.085], [2.535, 3.349, 7.111], [4.111, 5.93, 5.808], [7.91, 3.832, 10.266], [6.579, 3.515, 7.588], [2.223, 8.796, 11.812], [0.549, 1.325, 9.737], [3.795, 4.953, 11.5], [0.893, 7.759, 11.514], [8.723, 8.61, 9.85], [4.159, 5.885, 7.432], [8.142, 3.76, 7.31], [2.794, 3.078, 8.68], [10.304, 3.474, 11.914], [2.239, 5.048, 10.969], [7.241, 5.755, 14.448], [8.94, 2.442, 6.709], [2.239, 0.499, 5.995], [9.228, 8.556, 6.652], [8.087, 7.658, 5.882], [5.133, 6.892, 8.275], [8.111, 5.044, 6.285], [3.501, 2.99, 5.846], [4.367, 2.756, 8.879], [4.866, 2.257, 6.336], [10.489, 2.376, 10.764], [2.849, 6.98, 5.489], [6.451, 4.573, 10.548], [3.508, 9.333, 8.17], [3.264, 0.193, 7.276], [6.653, 6.576, 7.826], [2.259, 8.384, 7.707], [7.806, 7.434, 10.545], [8.987, 4.29, 11.396], [8.381, 5.072, 15.337], [4.818, 0.916, 12.403], [0.204, 7.961, 6.194], [2.268, 4.338, 9.522], [7.695, 2.231, 10.339], [5.738, 6.634, 12.073], [7.296, 8.695, 12.758], [1.196, 4.322, 11.982], [8.663, 4.085, 8.821], [6.934, 0.85, 9.978], [3.478, 9.701, 9.721], [4.497, 6.265, 16.819], [5.216, 5.572, 10.983], [1.916, 1.814, 9.068], [5.849, 4.808, 14.499], [9.102, 10.183, 6.4], [2.8, 1.732, 5.064], [9.939, 0.973, 8.629], [9.862, 7.92, 23.532], [8.795, 0.853, 17.909], [8.172, 5.274, 20.377], [6.361, 2.672, 23.534], [3.289, 1.585, 19.439], [1.114, 3.966, 23.906], [2.861, 1.197, 22.145], [3.174, 10.145, 17.733], [9.86, 9.172, 21.948], [2.862, 2.671, 23.532], [1.687, 10.425, 16.278], [5.914, 7.752, 17.158], [8.106, 10.351, 20.326], [7.283, 2.184, 17.525], [8.112, 1.527, 23.959], [2.861, 6.448, 22.147], [6.363, 6.447, 22.146], [8.11, 9.216, 23.906], [8.112, 5.335, 22.434], [10.125, 5.835, 18.44], [9.862, 6.45, 22.143], [1.11, 1.525, 23.957], [0.733, 7.431, 17.595], [0.267, 3.774, 16.136], [5.823, 3.095, 18.669], [9.792, 4.186, 19.776], [2.862, 7.921, 23.534], [4.611, 1.525, 23.958], [0.621, 2.573, 19.373], [1.516, 8.29, 15.939], [9.861, 1.198, 22.146], [3.645, 6.974, 14.094], [9.353, 7.549, 16.657], [4.612, 6.775, 23.958], [2.393, 3.258, 20.009], [6.361, 9.171, 21.95], [9.861, 3.922, 21.952], [8.611, 2.497, 20.058], [6.38, 9.595, 19.675], [9.728, 0.957, 19.718], [6.363, 7.92, 23.533], [6.044, 0.556, 18.278], [5.194, 9.136, 15.986], [4.607, 3.966, 23.907], [8.108, 3.967, 23.908], [6.624, 7.1, 15.17], [6.362, 1.198, 22.147], [5.384, 2.242, 16.249], [8.114, 6.775, 23.959], [4.611, 0.085, 22.434], [1.092, 0.059, 20.31], [2.336, 10.17, 14.452], [2.861, 3.921, 21.948], [8.951, 9.606, 16.818], [6.435, 4.635, 19.64], [1.11, 0.085, 22.431], [7.435, 8.826, 18.039], [4.611, 5.335, 22.434], [4.611, 9.215, 23.907], [8.11, 0.086, 22.433], [6.361, 3.92, 21.95], [0.344, 9.519, 17.788], [3.525, 6.272, 18.609], [1.11, 9.216, 23.904], [1.192, 4.935, 20.33], [4.603, 10.187, 20.37], [2.862, 9.17, 21.949], [9.862, 2.671, 23.534], [2.777, 9.713, 19.687], [1.111, 5.336, 22.434], [1.11, 6.775, 23.959], [-0.132, 0.634, 15.728], [3.57, 4.179, 15.178], [1.984, 5.899, 17.132], [3.129, 4.109, 18.362], [4.925, 7.959, 18.893], [6.321, 9.219, 14.379], [2.153, 3.912, 16.577], [7.937, 6.147, 13.046], [2.203, 7.77, 19.063], [8.414, 3.858, 18.031], [4.612, 5.364, 20.149], [4.281, 1.43, 17.74], [2.212, 8.262, 14.04], [5.041, 3.132, 14.749], [9.713, 2.424, 15.173], [8.616, 5.686, 17.177], [10.033, 2.739, 13.304], [4.36, 5.8, 15.101], [7.853, 2.378, 15.63], [4.958, 10.118, 13.332], [2.539, 1.9, 16.611], [6.836, 5.996, 18.056], [7.88, 9.983, 15.27], [5.025, 2.271, 13.256]]}, "run_times": ["melt and quench of 2 cells with the learned potential PET-MAD, 64 runs (167 atoms): 3,048 to 6,376 s each on 4 vCPUs (AMD EPYC, Intel Xeon).", "r²SCAN relaxation, 128 runs (167 atoms): 121 to 1,069 s each on 16 vCPUs (AMD EPYC, Intel Xeon).", "HSE06 single point, 2 runs (167 atoms): 649 to 962 s each on 16 vCPUs (Intel Xeon)."]}